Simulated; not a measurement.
{"formula": "Nb2CoIrGe2", "space_group": "Pm", "property": "effective masses", "method": {"name": "r²SCAN without spin–orbit coupling or phonons, as the bare bands' conductivity masses, averaged over each edge's carriers at 300 K", "program": "The DFT code and BoltzTraP2 26.3.1", "known_error": "We have no test on the edges of a gap that may lie between d levels, whose masses depend strongly on the functional."}, "notes": ["A carrier's mass is the harmonic mean over directions.", "The distance to the next band is the least at one k-point, among the states within 0.1 eV of the edge.", "Spin–orbit coupling on its heavy atoms can change the masses markedly.", "Coordinates of k are in the reciprocal axes of the conventional cell.", "The remaining notes are on the crystal's structure and ground state.", "r²SCAN puts the magnetic metals Cr, Fe and Co too low in energy beside many of their compounds, so one that has been made can seem unstable, most of all where that element is among its competing phases.", "In an intermetallic compound, boride, carbide or silicide of a transition metal, the gap in r²SCAN can be too wide as well as too narrow."], "caution": "Some of these results are doubtful; see the notes after them.", "values": {"electron_mass_mₑ": 0.29, "electron_masses_by_direction_mₑ": {"at 17° from the normal to the bc plane": 0.28, "along b": 0.29, "at 17° from c": 0.3}, "electron_density_of_states_mass_mₑ": 0.64, "effective_density_of_conduction_states_at_300_K_per_cm3": 1.3e+19, "conduction_bottom_at": "zone-boundary point k = (0.5, 0.5, −0.5)", "distance_to_the_next_conduction_band_eV": 0.0, "hole_mass_mₑ": 1.2, "hole_masses_by_direction_mₑ": {"along b": 0.96, "along a": 0.98, "normal to the ab plane": 2.2}, "hole_density_of_states_mass_mₑ": 2.2, "effective_density_of_valence_states_at_300_K_per_cm3": 8.1e+19, "valence_top_at": "Γ", "distance_to_the_next_valence_band_eV": 0.0}, "structure": {"cell": {"a": 7.162, "b": 4.121, "c": 13.682, "beta": 99.77}, "sites": [["Nb", "1a", 0, 0, 0], ["Nb", "1a", 0.2385, 0, 0.7494], ["Nb", "1a", 0.4879, 0, 0.5029], ["Nb", "1a", 0.7459, 0, 0.2416], ["Nb", "1b", 0.0101, 0.5, 0.5055], ["Nb", "1b", 0.2452, 0.5, 0.2411], ["Nb", "1b", 0.5031, 0.5, 0.006], ["Nb", "1b", 0.7644, 0.5, 0.7583], ["Co", "1a", 0.1858, 0, 0.5659], ["Co", "1a", 0.6882, 0, 0.0615], ["Co", "1a", 0.941, 0, 0.8171], ["Co", "1b", 0.186, 0.5, 0.0602], ["Ir", "1a", 0.4336, 0, 0.3097], ["Ir", "1b", 0.438, 0.5, 0.8157], ["Ir", "1b", 0.6881, 0.5, 0.5671], ["Ir", "1b", 0.9363, 0.5, 0.311], ["Ge", "1a", 0.1238, 0, 0.381], ["Ge", "1a", 0.3706, 0, 0.1174], ["Ge", "1a", 0.6351, 0, 0.8803], ["Ge", "1a", 0.8825, 0, 0.631], ["Ge", "1b", 0.1213, 0.5, 0.8796], ["Ge", "1b", 0.367, 0.5, 0.6265], ["Ge", "1b", 0.6244, 0.5, 0.377], ["Ge", "1b", 0.8737, 0.5, 0.1178]], "relaxed_in": "r²SCAN", "starting_structure": "a calculated one from the Open Quantum Materials Database"}, "ground_state": {"method": "r²SCAN", "program": "dft", "energy_above_hull_meV_per_atom": 28, "magnetic_order": "none"}, "notes_on_the_results": {"notes": ["The conduction band comes within 0.02 eV of its bottom at Γ too.", "Two bands meet at the conduction bottom, to within 5 meV.", "HSE06 puts the valence top at zone-boundary point k = (0, 0.5, 0), so the holes' masses may differ from these."]}, "run_times": {"this_property": ["r²SCAN single point with band energies, 6 runs (24 atoms, 70 k-points): from 54 s (bands at 46 k-points) to 4.0 min (bands at 320 k-points) on 16 vCPUs, summing to 16 min.", "BoltzTraP2, band interpolation and Boltzmann transport (24 atoms, 12 bands, 823 irreducible k-points): 36 s on 4 vCPUs (Intel Xeon).", "Together these used 4.3 vCPU-hours."]}}